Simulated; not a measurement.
{"formula": "K3Pr3ZrS8", "space_group": "R-3m", "property": "band gap", "method": {"name": "HSE06, without phonons or spin–orbit coupling", "program": "our DFT code", "known_error": "In our tests on six semiconductors with 4f electrons in the core, HSE06's gap was narrower than the measured one, mostly an edge of absorption, by 0.35 eV on average and by up to 0.6."}, "notes": ["Real 4f levels can lie within the gap, and absorb light below it.", "The remaining notes are on the crystal's structure and ground state.", "Pr is calculated as trivalent, with its 4f electrons held in the core, so their moment and levels are left out. Its PAW file is pslibrary's, regenerated with an added f projector that was set by agreement with VASP."], "values": {"band_gap_eV": 2.7, "gap_type": "direct", "valence_top_at": "Γ", "conduction_bottom_at": "Γ", "least_direct_gap_eV": 2.7}, "structure": {"cell": {"a": 8.198, "c": 22.137}, "sites": [["K", "9d", 0.5, 0, 0.5], ["Pr", "9e", 0.5, 0, 0], ["Zr", "3a", 0, 0, 0], ["S", "6c", 0, 0, 0.2622], ["S", "18h", 0.1527, 0.8473, 0.066]], "relaxed_in": "r²SCAN+rVV10", "starting_structure": "a calculated one from the Alexandria database"}, "ground_state": {"method": "r²SCAN+rVV10", "program": "our DFT code", "energy_above_hull_meV_per_atom": 30, "band_gap_eV": 2.13, "magnetic_order_without_4f_moments": "none"}, "run_times": {"this_property": ["Our DFT code, HSE06 single point with band energies (15 atoms, 25 k-points, bands at 3 k-points): 1.9 min on 16 vCPUs (Intel Xeon)."]}}